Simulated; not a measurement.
{"property": "hyperfine couplings of a paramagnetic defect, as ESR and ENDOR would see them", "host": "α-quartz SiO₂", "formula": "SiO2", "defect": "an interstitial B", "symbol": "B_i", "charge": 2, "spin_S": "1/2", "method": "Every coupling is calculated by DFT, and not measured, in the plane-wave PAW program VASP 6.6.1 (a patched build), with the tensors as in Szász, Hornos, Marsman and Gali (Phys. Rev. B 88, 075202). Each is under its method's name: the screened hybrid HSE06; DD-PBE0, an unscreened hybrid with a share of 1/ε∞ = 0.417 of exact exchange (with ε∞ from r²SCAN in our DFT code); the meta-GGA r²SCAN; or the GGA PBEsol. With less exact exchange a trapped carrier tends to spread further. The cell has 144 sites, on r²SCAN's lattice from our DFT code, with the Γ point alone, a cutoff of 400 eV and the PAW files B, O and Si_GW. The starting structure and the spin came from an earlier search over sites, shapes and spins, in r²SCAN and HSE06 in our DFT code. HSE06 relaxed it at that spin, aiming at forces under 0.05 eV/Å. Each method was then made self-consistent at that one structure and spin, from HSE06's orbitals. The contact term includes VASP's perturbative term for the core's polarisation at B and O, which VASP finds with a GGA's potential in every method. It leaves out the frozen core's polarisation at Si. The calculation is scalar-relativistic, with no spin–orbit coupling, and so has no g shift and no orbital term. It has no vibrations either. Nuclear spins, moments and abundances are from EasySpin's table, after Stone (IAEA INDC(NDS)-0658 and 0650).", "lab_check": "For nuclei other than transition-metal guests' own, the method passed its check against 73 measured couplings of 45 centres: HSE06's median error in a coupling's size was 7%, with 65 within 30%. DD-PBE0's was 7%, r²SCAN's 10% and PBEsol's 19%. HSE06's median error in 16 measured quadrupole couplings' sizes was 8%, and 58 of 71 centres had the point group of their source's model. Signs weren't checked, and many of the measured values were read from abstracts or from others' tables. Another 8 measured centres have no finished calculation.", "known_error": "In tests in HSE06 on a few centres, the largest coupling of the atom with the most spin changed by up to 7% in a cell twice as large (5 centres, in SiC, AlN, Si₃N₄ and HfO₂), by up to 3% with a higher cutoff and finer grids (9 centres), and by under 1% when relaxed further (10). In the first two of those tests, weaker couplings changed by up to 11% and 6%. All of those were at the Γ point. For five more centres in smaller cells of InGaZnO₄, In₂O₃ and ZnO, three of them at a mean-value point, the higher cutoff and finer grids changed none by over 4%. In narrower gaps the spin reaches further, and the errors are larger: for Se⁺ in Si, in PBEsol, 512 sites on a mesh changed the nearest Si's coupling by about 20%, and a weaker one by over a factor of two. Each PAW file was tested on a few small radicals or free ions, against all-electron X2C in PySCF in the same functional, with the coupling's operator by our own code. Each isotope below has VASP's error in a for the worst test with s-like spin, and for the worst with pure p or d spin, whose a comes from polarisation alone, where there was such a test. Those errors are percentages of the all-electron HSE06 value, and a positive one lies on the side away from zero. With p or d spin, much of r²SCAN's and PBEsol's difference from HSE06 in a is this error in the core's treatment, so b and the atoms' spins compare the functionals more fairly. The field gradients weren't tested in that way. Quadrupole couplings of B, Zn, Ga, Ge and In may be somewhat off. Searching 47 defects again, with three times the random moves, found a state that was over 0.1 eV lower at 5 of their 154 stable charges (3%), all in oxides.", "definitions": "Couplings are for H = S·A·I, with the state's whole spin S, and include the sign of the isotope's magnetic moment. The isotropic part a is the contact term. The axial part b is half of the dipolar principal value of largest size, so an axial tensor has a + 2b along its axis and a − b across it. At g = 2, 28.0 MHz splits a line by 1 mT. Vzz is the electric field gradient's principal value of largest size, and η is |Vxx − Vyy|/|Vzz|. In the methods other than HSE06, b and Vzz are from the principal values whose axes lie nearest to HSE06's. An atom's spin is the net spin, in electrons, of all the space that is nearer to it than to any other atom, so a vacancy's is shared among its neighbours. The parts by angular momentum are those within its PAW sphere, which misses much of a diffuse orbital and can take in some of a neighbour's. Places are in Å from the defect's middle. They and the axes are in the Cartesian frame of the primitive cell below. A small v is a vacancy.", "notes": ["In the search this charge was never the lowest, at any Fermi level in the gap, so it would be seen only out of equilibrium, as after light or irradiation."], "structure_in_HSE06": {"in_words": "One B lies between the sites, with 3 O at 1.48 to 1.54 Å and 1 Si at 2.33 Å.", "atoms_as_element_x_y_z_spin": ["B 0.00 0.00 0.00 0.73", "O -1.19 -0.58 0.66 0.04", "O 1.05 0.75 0.81 0.05", "O 1.02 -1.00 -0.56 0.04"]}, "spin_on_all_atoms_by_element": {"HSE06": {"B": 0.73, "O": 0.24, "Si": 0.03}, "DD-PBE0": {"B": 0.74, "O": 0.24, "Si": 0.03}, "r²SCAN": {"B": 0.73, "O": 0.24, "Si": 0.03}, "PBEsol": {"B": 0.7, "O": 0.26, "Si": 0.04}}, "isotopes": {"¹¹B": {"I": "3/2", "γ/2π_MHz/T": 13.663, "Q_barn": 0.04059, "natural_abundance_percent": 80.1, "tests_on_radicals": {"with s-like spin": {"all_electron_a_in_HSE06_MHz": 375, "VASP's_error_percent": {"HSE06": 1, "r²SCAN": 2, "PBEsol": 4}}, "with pure p spin": {"all_electron_a_in_HSE06_MHz": -22.0, "VASP's_error_percent": {"HSE06": 99, "r²SCAN": -81, "PBEsol": 5}}, "VASP's_error_in_b_in_HSE06_percent": 2}}, "¹⁷O": {"I": "5/2", "γ/2π_MHz/T": -5.774, "Q_barn": -0.0256, "natural_abundance_percent": 0.038, "tests_on_radicals": {"with s-like spin": {"all_electron_a_in_HSE06_MHz": -275, "VASP's_error_percent": {"HSE06": 3, "r²SCAN": 15, "PBEsol": 6}}, "with pure p spin": {"all_electron_a_in_HSE06_MHz": -58.8, "VASP's_error_percent": {"HSE06": 5, "r²SCAN": 69, "PBEsol": 19}}, "VASP's_error_in_b_in_HSE06_percent": 2}}, "²⁹Si": {"I": "1/2", "γ/2π_MHz/T": -8.465, "natural_abundance_percent": 4.6832, "tests_on_radicals": {"with s-like spin": {"all_electron_a_in_HSE06_MHz": -416, "VASP's_error_percent": {"HSE06": 1, "r²SCAN": -5, "PBEsol": 2}}, "with pure p spin": {"all_electron_a_in_HSE06_MHz": -145, "VASP's_error_percent": {"HSE06": 3, "r²SCAN": -15, "PBEsol": 8}}, "VASP's_error_in_b_in_HSE06_percent": -1}}}, "about_the_shells": "No symmetry was imposed on the runs. The approximate point group has those of the crystal's operations that keep the nearby atoms within 0.07 Å (0.2 Å in a flexible network, if its bonds match), and the main spins and their couplings within 15%, in HSE06 or on a mesh if one was run. Spins and tensors are averaged over it, since the supercell and its k-point often have less symmetry than the defect. Where they split like nuclei by more than that, the group found is too low. A shell is the nuclei of one element that lie about as far from the defect's middle and whose principal values match within about 5% of the largest, by symmetry or by chance. Its values are their mean, and its place, neighbours and axis are those of one of them. Only the defect's own atoms, those with the most spin and the most strongly coupled are given, and none that lies nearly as close to the defect's image in the next cell. The values are for one frozen structure, whose spin can be gathered on fewer atoms than ESR finds. A real centre that hops or tunnels between like distortions shows their average, and one on another of the host's sites may differ.", "approximate_point_group": "C1", "shells": [{"nucleus": "¹¹B", "count": 1, "role": "the defect's own and the one with the most spin in HSE06", "place_Å": "0.00 0.00 0.00", "neighbours": "3 O at 1.48 to 1.54 Å and 1 Si at 2.33 Å", "spin_on_each_atom": {"HSE06": 0.729, "DD-PBE0": 0.739, "r²SCAN": 0.726, "PBEsol": 0.697}, "spin_in_its_sphere_in_HSE06": {"s": 0.131, "p": 0.305}, "isotropic_a_MHz": {"HSE06": 659, "DD-PBE0": 671, "r²SCAN": 698, "PBEsol": 618}, "core's_part_of_a_in_HSE06_MHz": -42.2, "axial_b_MHz": {"HSE06": 42.0, "DD-PBE0": 42.7, "r²SCAN": 42.0, "PBEsol": 39.2}, "principal_values_in_HSE06_MHz": [743, 619, 616], "axis_of_b_in_HSE06": "0.35 -0.60 0.72", "quadrupole_coupling_eQVzz/h_MHz": {"HSE06": -1.91, "DD-PBE0": -1.98, "r²SCAN": -1.96, "PBEsol": -1.71}, "η_in_HSE06": 0.43}, {"nucleus": "¹⁷O", "count": 1, "place_Å": "-1.19 -0.58 0.66", "from_the_nearest_atom_with_the_most_spin_Å": 1.48, "neighbours": "1 B at 1.48 Å and 2 Si at 1.77 to 1.79 Å", "spin_on_each_atom": {"HSE06": 0.036, "DD-PBE0": 0.036, "r²SCAN": 0.036, "PBEsol": 0.036}, "spin_in_its_sphere_in_HSE06": {"s": 0.006, "p": 0.01}, "isotropic_a_MHz": {"HSE06": -65.3, "DD-PBE0": -62.6, "r²SCAN": -73.6, "PBEsol": -71.0}, "core's_part_of_a_in_HSE06_MHz": 0.79, "axial_b_MHz": {"HSE06": -4.57, "DD-PBE0": -4.72, "r²SCAN": -4.76, "PBEsol": -4.24}, "principal_values_in_HSE06_MHz": [-74.4, -61.6, -59.9], "axis_of_b_in_HSE06": "-0.25 -0.64 0.73", "quadrupole_coupling_eQVzz/h_MHz": {"HSE06": 6.67, "DD-PBE0": 6.75, "r²SCAN": 6.43, "PBEsol": 6.38}, "η_in_HSE06": 0.32}, {"nucleus": "¹⁷O", "count": 1, "place_Å": "1.05 0.75 0.81", "from_the_nearest_atom_with_the_most_spin_Å": 1.52, "neighbours": "1 B at 1.52 Å and 2 Si at 1.70 to 1.75 Å", "spin_on_each_atom": {"HSE06": 0.052, "DD-PBE0": 0.052, "r²SCAN": 0.053, "PBEsol": 0.054}, "spin_in_its_sphere_in_HSE06": {"s": 0.005, "p": 0.028}, "isotropic_a_MHz": {"HSE06": -45.9, "DD-PBE0": -46.3, "r²SCAN": -53.3, "PBEsol": -45.9}, "core's_part_of_a_in_HSE06_MHz": 4.94, "axial_b_MHz": {"HSE06": -8.13, "DD-PBE0": -8.28, "r²SCAN": -8.5, "PBEsol": -7.74}, "principal_values_in_HSE06_MHz": [-62.2, -38.4, -37.2], "axis_of_b_in_HSE06": "0.47 -0.38 0.80", "quadrupole_coupling_eQVzz/h_MHz": {"HSE06": 6.5, "DD-PBE0": 6.59, "r²SCAN": 6.28, "PBEsol": 6.18}, "η_in_HSE06": 0.3}, {"nucleus": "²⁹Si", "count": 1, "place_Å": "-1.11 -1.99 1.73", "from_the_nearest_atom_with_the_most_spin_Å": 2.86, "neighbours": "4 O at 1.58 to 1.77 Å", "spin_on_each_atom": {"HSE06": 0.014, "DD-PBE0": 0.013, "r²SCAN": 0.015, "PBEsol": 0.017}, "spin_in_its_sphere_in_HSE06": {"s": 0.005, "p": 0.007, "d": 0.002}, "isotropic_a_MHz": {"HSE06": -44.5, "DD-PBE0": -39.1, "r²SCAN": -48.7, "PBEsol": -56.6}, "axial_b_MHz": {"HSE06": -2.63, "DD-PBE0": -2.53, "r²SCAN": -2.71, "PBEsol": -2.79}, "principal_values_in_HSE06_MHz": [-49.7, -42.0, -41.8], "axis_of_b_in_HSE06": "-0.19 0.84 -0.51"}, {"nucleus": "¹⁷O", "count": 1, "place_Å": "-2.12 0.65 -1.49", "from_the_nearest_atom_with_the_most_spin_Å": 2.67, "neighbours": "2 Si at 1.59 to 1.63 Å", "spin_on_each_atom": {"HSE06": 0.059, "DD-PBE0": 0.058, "r²SCAN": 0.06, "PBEsol": 0.064}, "spin_in_its_sphere_in_HSE06": {"s": 0.003, "p": 0.034}, "isotropic_a_MHz": {"HSE06": -28.1, "DD-PBE0": -28.9, "r²SCAN": -31.2, "PBEsol": -28.6}, "core's_part_of_a_in_HSE06_MHz": 5.92, "axial_b_MHz": {"HSE06": -8.05, "DD-PBE0": -7.95, "r²SCAN": -8.58, "PBEsol": -8.36}, "principal_values_in_HSE06_MHz": [-44.2, -20.2, -20.0], "axis_of_b_in_HSE06": "0.88 -0.10 0.46", "quadrupole_coupling_eQVzz/h_MHz": {"HSE06": -5.29, "DD-PBE0": -5.39, "r²SCAN": -5.06, "PBEsol": -4.98}, "η_in_HSE06": 0.21}, {"nucleus": "¹⁷O", "count": 1, "place_Å": "1.02 -1.00 -0.56", "from_the_nearest_atom_with_the_most_spin_Å": 1.54, "neighbours": "1 B at 1.54 Å and 2 Si at 1.71 to 1.76 Å", "spin_on_each_atom": {"HSE06": 0.039, "DD-PBE0": 0.039, "r²SCAN": 0.038, "PBEsol": 0.04}, "spin_in_its_sphere_in_HSE06": {"s": 0.003, "p": 0.019}, "isotropic_a_MHz": {"HSE06": -31.8, "DD-PBE0": -31.4, "r²SCAN": -38.2, "PBEsol": -32.9}, "core's_part_of_a_in_HSE06_MHz": 3.33, "axial_b_MHz": {"HSE06": -6.07, "DD-PBE0": -6.22, "r²SCAN": -6.24, "PBEsol": -5.68}, "principal_values_in_HSE06_MHz": [-43.9, -26.3, -25.1], "axis_of_b_in_HSE06": "-0.38 0.75 -0.54", "quadrupole_coupling_eQVzz/h_MHz": {"HSE06": 6.44, "DD-PBE0": 6.52, "r²SCAN": 6.22, "PBEsol": 6.13}, "η_in_HSE06": 0.28}, {"nucleus": "¹⁷O", "count": 1, "place_Å": "0.05 1.63 -2.68", "from_the_nearest_atom_with_the_most_spin_Å": 3.14, "neighbours": "2 Si at 1.61 to 1.62 Å", "spin_on_each_atom": {"HSE06": 0.023, "DD-PBE0": 0.022, "r²SCAN": 0.023, "PBEsol": 0.025}, "spin_in_its_sphere_in_HSE06": {"s": 0.002, "p": 0.008}, "isotropic_a_MHz": {"HSE06": -15.7, "DD-PBE0": -15.4, "r²SCAN": -17.7, "PBEsol": -17.2}, "core's_part_of_a_in_HSE06_MHz": 1.19, "axial_b_MHz": {"HSE06": -2.11, "DD-PBE0": -2.1, "r²SCAN": -2.37, "PBEsol": -2.11}, "principal_values_in_HSE06_MHz": [-20.0, -13.7, -13.6], "axis_of_b_in_HSE06": "0.13 -0.46 0.88", "quadrupole_coupling_eQVzz/h_MHz": {"HSE06": -5.35, "DD-PBE0": -5.44, "r²SCAN": -5.1, "PBEsol": -5.07}, "η_in_HSE06": 0.27}, {"nucleus": "²⁹Si", "count": 1, "place_Å": "2.33 -0.08 0.06", "from_the_nearest_atom_with_the_most_spin_Å": 2.33, "neighbours": "4 O at 1.56 to 1.71 Å and 1 B at 2.33 Å", "spin_on_each_atom": {"HSE06": 0.004, "DD-PBE0": 0.003, "r²SCAN": 0.005, "PBEsol": 0.007}, "spin_in_its_sphere_in_HSE06": {"s": 0.001, "d": 0.001}, "isotropic_a_MHz": {"HSE06": -9.91, "DD-PBE0": -7.29, "r²SCAN": -11.7, "PBEsol": -16.6}, "axial_b_MHz": {"HSE06": -0.54, "DD-PBE0": -0.57, "r²SCAN": -0.52, "PBEsol": -0.48}, "principal_values_in_HSE06_MHz": [-11.0, -9.57, -9.17], "axis_of_b_in_HSE06": "1.00 -0.07 0.05"}], "agreement_between_methods": {"about": "Each is against HSE06. The overlap is 1 − Σ|s − s′|/Σ(|s| + |s′|) over all atoms, and is 1 where their spins are the same. The counts and the mean are over the shells above that have a principal value of 5 MHz or more in HSE06, and the mean is of the changes' sizes, in the principal value whose axis lies nearest to that of HSE06's largest.", "DD-PBE0": {"overlap_of_the_atoms'_spins": 0.99, "shells_with_the_same_sign_of_a": "8 of 8", "same_strongest_shell": true, "mean_change_in_the_largest_principal_value_percent": 5}, "r²SCAN": {"overlap_of_the_atoms'_spins": 0.99, "shells_with_the_same_sign_of_a": "8 of 8", "same_strongest_shell": true, "mean_change_in_the_largest_principal_value_percent": 11}, "PBEsol": {"overlap_of_the_atoms'_spins": 0.97, "shells_with_the_same_sign_of_a": "8 of 8", "same_strongest_shell": true, "mean_change_in_the_largest_principal_value_percent": 14}}, "host_crystal": {"space_group": "P3_221", "primitive_cell_Å": ["4.9192 0.0000 0.0000", "-2.4596 4.2602 0.0000", "0.0000 0.0000 5.4160"], "supercell_matrix": [[-2, 1, 0], [-2, -3, 0], [2, 1, 2]], "nearest_image_Å": 13}, "run_times": ["a rough start in PBEsol or PBEsol+U, an HSE06 relaxation, and the couplings in HSE06 and then in the three other methods, in VASP (145 atoms): 3,587 s on 16 vCPUs (AMD EPYC)."]}